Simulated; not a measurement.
{"formula": "NbO(PO4)", "space_group": "P4/n", "property": "phonon spectrum", "method": {"name": "harmonic phonons by finite displacements in r²SCAN", "program": "The DFT code for the forces and phonopy 4.13 for the interpolation, with our own scripts for the force constants and sums", "known_error": "In our tests of r²SCAN on insulators without moments, the highest optical frequency at Γ, without any longitudinal shift, was typically 1.3% from the measured one (91 crystals) and the entropy at 298 K 1.2% (62), with nine in ten within about 6 and 4%, but one soft polar mode was 30% too low."}, "notes": ["The force constants are from frozen waves at 12 distinct wavevectors, on a superlattice that is at least 16 Å across.", "The LO–TO splitting is from Born charges and ε∞ found by perturbation theory with r²SCAN.", "The optical frequencies at Γ are without the shift of the longitudinal modes.", "The sums over the modes are given whether or not the crystal survives to each temperature, and leave out anharmonicity and thermal expansion.", "An instability between the calculated wavevectors could be missed, as could a weak one to a uniform strain.", "The Debye temperature is that of a Debye spectrum with the same mean frequency, and can lie far from the usual one, which rests on the sound waves.", "The dispersion's lines are in the reciprocal axes of the conventional cell, and run from Γ up to the wave that doubles the primitive cell. A point with * is interpolated, which is least sure for the lowest branches, and can make a real mode imaginary. At ζ = 0 the longitudinal modes have their shift for that direction.", "The remaining notes are on the crystal's structure and ground state.", "In a wide-gap oxide of Ti, V, Nb, Ta, Mo or W, the gap in r²SCAN is typically 0 to 15% below the measured edge of absorption, by our tests."], "structure": {"origin_choice": 2, "cell": {"a": 6.419, "c": 4.103}, "sites": [["Nb", "2c", 0.25, 0.25, 0.2813], ["P", "2a", 0.25, 0.75, 0], ["O", "2c", 0.25, 0.25, 0.7098], ["O", "8g", 0.0561, 0.7302, 0.786]], "relaxed_in": "r²SCAN", "starting_structure": "a measured one from the Crystallography Open Database"}, "values": {"has_imaginary_modes": false, "highest_frequency_cm-1": 1235, "optical_frequencies_at_gamma_cm-1": [69, 109, 109, 158, 174, 201, 201, 226, 226, 253, 281, 284, 284, 284, 284, 341, 341, 370, 371, 371, 445, 453, 463, 580, 580, 600, 600, 603, 616, 766, 766, 985, 1009, 1009, 1013, 1013, 1080, 1105, 1172], "highest_longitudinal_frequency_at_gamma_cm-1": 1227, "frequencies_at_zone_boundary_cm-1": {"Z": [67, 67, 114, 115, 115, 153, 153, 174, 194, 194, 197, 249, 274, 274, 279, 282, 282, 297, 362, 381, 381, 390, 394, 394, 410, 445, 571, 571, 586, 586, 644, 656, 913, 964, 989, 1005, 1005, 1007, 1007, 1071, 1108, 1193], "X": [84, 84, 90, 90, 139, 139, 180, 180, 196, 196, 247, 247, 255, 255, 284, 284, 318, 318, 346, 346, 385, 385, 424, 424, 467, 467, 574, 574, 592, 592, 621, 621, 766, 766, 993, 993, 1010, 1010, 1092, 1092, 1211, 1211], "R": [99, 99, 124, 124, 147, 147, 168, 168, 230, 230, 244, 244, 256, 256, 285, 285, 297, 297, 363, 363, 373, 373, 416, 416, 422, 422, 562, 562, 579, 579, 662, 662, 915, 915, 996, 996, 1006, 1006, 1072, 1072, 1157, 1157], "A": [103, 103, 116, 116, 186, 186, 200, 200, 237, 237, 252, 252, 253, 253, 278, 278, 312, 312, 323, 323, 394, 394, 413, 413, 432, 432, 547, 547, 575, 575, 671, 671, 909, 909, 1000, 1000, 1000, 1000, 1074, 1074, 1172, 1172], "M": [132, 132, 132, 132, 150, 150, 170, 170, 201, 201, 224, 224, 285, 285, 288, 288, 316, 316, 330, 330, 399, 399, 434, 434, 487, 487, 553, 553, 584, 584, 621, 621, 767, 767, 990, 990, 1005, 1005, 1092, 1092, 1235, 1235]}, "dispersion_cm-1": {"(ζ, 0, 0)": {"ζ = 0": [0, 0, 0, 69, 109, 109, 158, 174, 201, 201, 226, 232, 253, 281, 284, 284, 284, 299, 341, 370, 371, 371, 445, 453, 463, 475, 580, 585, 600, 600, 603, 616, 765, 766, 985, 1009, 1013, 1013, 1080, 1105, 1172, 1227], "ζ = 1/4*": [46, 50, 79, 103, 105, 158, 164, 177, 183, 194, 234, 238, 252, 273, 284, 284, 300, 303, 344, 354, 366, 396, 441, 446, 454, 472, 570, 586, 591, 598, 617, 618, 766, 766, 987, 1003, 1010, 1012, 1084, 1102, 1188, 1225], "ζ = 1/2": [84, 84, 90, 90, 139, 139, 180, 180, 196, 196, 247, 247, 255, 255, 284, 284, 318, 318, 346, 346, 385, 385, 424, 424, 467, 467, 574, 574, 592, 592, 621, 621, 766, 766, 993, 993, 1010, 1010, 1092, 1092, 1211, 1211]}, "(ζ, ζ, 0)": {"ζ = 0": [0, 0, 0, 69, 109, 109, 158, 174, 201, 201, 226, 232, 253, 281, 284, 284, 284, 299, 341, 370, 371, 371, 445, 453, 463, 475, 580, 585, 600, 600, 603, 616, 765, 766, 985, 1009, 1013, 1013, 1080, 1105, 1172, 1227], "ζ = 1/4": [66, 93, 99, 123, 140, 165, 165, 175, 182, 188, 223, 241, 255, 279, 285, 287, 303, 309, 331, 340, 383, 403, 435, 445, 461, 483, 566, 582, 587, 590, 614, 620, 767, 767, 987, 1000, 1007, 1008, 1087, 1098, 1202, 1231], "ζ = 1/2": [132, 132, 132, 132, 150, 150, 170, 170, 201, 201, 224, 224, 285, 285, 288, 288, 316, 316, 330, 330, 399, 399, 434, 434, 487, 487, 553, 553, 584, 584, 621, 621, 767, 767, 990, 990, 1005, 1005, 1092, 1092, 1235, 1235]}, "(0, 0, ζ)": {"ζ = 0": [0, 0, 0, 69, 109, 109, 158, 174, 201, 201, 226, 226, 271, 281, 284, 284, 284, 284, 341, 341, 371, 371, 371, 445, 453, 463, 580, 580, 600, 600, 603, 633, 766, 916, 985, 1009, 1009, 1013, 1013, 1080, 1105, 1227], "ζ = 1/4": [55, 55, 90, 119, 121, 121, 165, 165, 177, 214, 216, 216, 268, 271, 271, 285, 285, 289, 364, 364, 367, 384, 384, 416, 434, 449, 575, 575, 593, 593, 626, 645, 859, 943, 987, 1007, 1007, 1010, 1010, 1076, 1106, 1211], "ζ = 1/2": [67, 67, 114, 115, 115, 153, 153, 174, 194, 194, 197, 249, 274, 274, 279, 282, 282, 297, 362, 381, 381, 390, 394, 394, 410, 445, 571, 571, 586, 586, 644, 656, 913, 964, 989, 1005, 1005, 1007, 1007, 1071, 1108, 1193]}}, "density_of_states": {"bin_width_cm-1": 100, "percent_of_modes": [4, 17, 19, 13, 9, 10, 5, 1, 2, 5, 10, 3, 2]}, "mean_frequency_cm-1": 492, "mean_frequency_by_element_cm-1": {"Nb": 269, "P": 651, "O": 504}, "debye_temperature_of_the_mean_frequency_K": 943, "widest_gap_cm-1": 94, "branch_groups": [{"branches": 26, "range_cm-1": [0, 487], "kinetic_energy_percent": {"O": 73, "Nb": 21}}, {"branches": 6, "range_cm-1": [547, 671], "kinetic_energy_percent": {"O": 56, "P": 38}}, {"branches": 2, "range_cm-1": [765, 964], "kinetic_energy_percent": {"O": 85, "Nb": 13}}, {"branches": 8, "range_cm-1": [985, 1235], "kinetic_energy_percent": {"O": 73, "P": 26}}], "zero_point_energy_meV_per_atom": 91.4, "vibrational_free_energy_meV_per_atom": {"50 K": 91, "100 K": 90, "200 K": 83, "298 K": 70, "600 K": -1, "1000 K": -148}, "vibrational_entropy_J_per_K_mol_atoms": {"50 K": 0.8, "100 K": 3.5, "200 K": 10.0, "298 K": 15.7, "600 K": 29.1, "1000 K": 40.7}, "isochoric_heat_capacity_J_per_K_mol_atoms": {"50 K": 2.0, "100 K": 6.3, "200 K": 12.5, "298 K": 16.3, "600 K": 21.6, "1000 K": 23.5}, "isochoric_specific_heat_at_298_K_J_per_g_K": 0.559, "mean_on_site_force_constant_N_per_m": {"Nb": 599, "P": 987, "O": 345}, "rms_displacement_along_one_axis_at_298_K_Å": {"Nb": 0.059, "P": 0.065, "O": 0.093}, "rms_displacement_along_one_axis_at_0_K_Å": {"Nb": 0.032, "P": 0.038, "O": 0.059}, "rms_displacement_by_axis_at_298_K_Å": {"Nb": {"c": 0.06, "perpendicular to c": 0.059}, "P": {"c": 0.074, "perpendicular to c": 0.06}, "O": {"c": 0.092, "perpendicular to c": 0.094}}}, "ground_state": {"method": "r²SCAN", "program": "dft", "energy_above_hull_meV_per_atom": 0, "magnetic_order": "none"}, "notes_on_the_results": {"notes": ["The zone's boundary is listed only where a wave doubles the cell. The softest mode there has 42% of its kinetic energy on O, 39% on Nb and 18% on P, and moves the atoms mostly perpendicular to c."]}, "run_times": {"this_property": ["r²SCAN single point, 13 runs (14 atoms, 64 k-points): 9 to 17 s each on 4 vCPUs (AMD EPYC), summing to 2.9 min.", "r²SCAN single point, 106 runs: from 6 s (28 atoms, 32 k-points) to 27 s (56 atoms, 16 k-points) on 16 vCPUs, summing to 24 min.", "r²SCAN DFPT permittivity and Born charges with their ground state (14 atoms, 54 k-points, further k-points of its own for the field's response): 17 s on 16 vCPUs (AMD EPYC).", "phonopy, phonon spectrum and thermal properties from given force constants (14 atoms): 3 s on 4 vCPUs (AMD EPYC).", "phonopy, phonon density of states from given force constants (14 atoms): 2 s on 4 vCPUs (AMD EPYC).", "phonopy, phonon dispersion from given force constants (14 atoms): 2 s on 4 vCPUs (AMD EPYC).", "Together these used 6.6 vCPU-hours."]}}